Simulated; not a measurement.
{"formula": "Gd3Pt2Tl3", "space_group": "P-62m", "property": "orbital make-up of the electronic states", "method": {"name": "r²SCAN, with Löwdin's projections of the states", "program": "our DFT code", "known_error": "In our tests on 61 crystals, our DFT code and VASP agreed within 0.05 eV on a centre and 1 point on a share nine times in ten, but another choice of orbitals often changes a share by 10 to 60% of itself, and typically moves a centre by 0.1 eV, or by 0.3 for an early metal's d and 0.7 for a metal's p."}, "notes": ["Our DFT code projects the states on free atoms' orbitals, made orthogonal by Löwdin's method, and our own script averages over energy, so counts and shares are approximate.", "A shell's centre is the mean energy of the middle 80% of its filled states, over all its element's atoms, and its marks are the means around their 10% and 90% points. Its count includes its share of the bonds, so a formally empty shell has one too.", "r²SCAN puts Gd's filled 4f states about 3 eV too high, and its empty ones too low.", "Energies are from the Fermi level, and states are counted down to −12 eV, or −17 for Gd 5d, Tl 6s and Tl 6p. A shell may have gaps between its marks, so its centre is a mean and needn't be a level. Weight in a distant band can pull a mark far out, and the centre too.", "Densities of states are of both spins, and are converged to about 5%, except beside narrow peaks and in dips. Those at the Fermi level are averaged over about 0.1 eV, so beside a steep edge they take in its tail.", "The rest of the states lies in shells that aren't named, such as most elements' outer s, or in no orbital, as between the atoms. Most metals' empty p shells aren't projected on, so their neighbours' counts and shares take in part of that weight.", "The d shell of Gd is wide enough to take in part of the neighbours' states, so its weight in the filled states and at the Fermi level can be too high.", "These states are calculated without spin–orbit coupling, which would split Gd 4f, Pt 5d and Tl 6p.", "The remaining notes are on the crystal's structure and ground state.", "r²SCAN can choose the wrong magnetic order in a metal."], "caution": "The crystal's structure or ground state is in some doubt; see the notes after the results.", "structure": {"cell": {"a": 7.819, "c": 3.674}, "sites": [["Gd", "3f", 0.42, 0, 0], ["Pt", "2d", "1/3", "2/3", 0.5], ["Tl", "3g", 0.7659, 0, 0.5]], "relaxed_in": "r²SCAN", "starting_structure": "a calculated one from the Alexandria database"}, "values": {"filled_shells": {"Gd 5d": {"electrons_per_atom": 2.1, "centre_eV": -2.68, "lower_mark_eV": -6.4, "upper_mark_eV": -0.3}, "Gd 4f": {"electrons_per_atom": 7.1, "centre_eV": -5.48, "lower_mark_eV": -5.5, "upper_mark_eV": -5.4}, "Pt 5d": {"electrons_per_atom": 9.0, "centre_eV": -3.39, "lower_mark_eV": -4.2, "upper_mark_eV": -2.4}, "Tl 6s": {"electrons_per_atom": 1.3, "centre_eV": -6.68, "lower_mark_eV": -8.7, "upper_mark_eV": -2.6}, "Tl 6p": {"electrons_per_atom": 2.0, "centre_eV": -2.36, "lower_mark_eV": -6.5, "upper_mark_eV": -0.4}}, "states_at_the_fermi_level_per_eV_per_atom": 0.52, "mean_states_per_eV_per_atom_in_ranges_from_the_fermi_level": {"−1.5 to 0 eV": 0.56, "−0.3 to 0 eV": 0.55, "0 to 0.3 eV": 0.49, "0 to 1.5 eV": 0.66}, "shares_at_the_fermi_level_percent": {"Gd 5d": 46, "Tl 6p": 32, "Pt 5d": 6, "Gd 4f": 4, "Tl 6s": 2, "the rest": 10}, "states_at_the_fermi_level_per_eV_per_atom_of_its_element": {"Gd 5d": 0.63, "Gd 4f": 0.05, "Pt 5d": 0.13, "Tl 6s": 0.032, "Tl 6p": 0.45}}, "ground_state": {"method": "r²SCAN", "program": "our DFT code", "energy_above_hull_meV_per_atom": 0, "magnetic_order": "antiferromagnetic"}, "notes_on_the_results": {"notes": ["Within 1.5 eV of the Fermi level the density of states, per eV and atom and averaged over about 0.1 eV, is highest (3.62) at the upper end of that range. Within 1.5 eV of the Fermi level it is lowest (0.30) at the lower end of that range.", "The remaining notes are on the crystal's structure and ground state.", "A non-collinear magnetic order, of which none was calculated, is likely to be lower."]}, "run_times": {"this_property": ["Our DFT code, r²SCAN single point with density of states (16 atoms, 6×6×6 k-mesh, 10×10×10 k-mesh for the density of states, spin-polarised): 4.2 min on 16 vCPUs (Intel Xeon)."]}}